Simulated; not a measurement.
{"formula": "KVO2(SO4)", "space_group": "P2_12_12_1", "property": "effective masses", "method": {"name": "r²SCAN without spin–orbit coupling or phonons, as the bare bands' conductivity masses, averaged over each edge's carriers at 300 K", "program": "The DFT code and BoltzTraP2 26.3.1", "known_error": "We have no test on bands as narrow as its holes', whose masses depend strongly on the functional, and whose real carriers often hop as small polarons, while in our tests the electrons' masses of 12 semiconductors were 8% off HSE06's."}, "notes": ["A carrier's mass is the harmonic mean over directions.", "The distance to the next band is the least at one k-point, among the states within 0.1 eV of the edge.", "A density-of-states mass gives the effective density of states at 300 K, and can lie under the conductivity mass where a band isn't parabolic.", "Values are capped at 50 mₑ. A heavier mass is only rough, and the interpolation's noise can make it far too light.", "Coordinates of k are in the reciprocal axes of the conventional cell.", "The remaining notes are on the crystal's structure and ground state.", "In our tests on thirteen oxides of pentavalent V, the gap in r²SCAN was from 13% narrower than the measured one to 30% wider, and more often wider."], "structure": {"cell": {"a": 5.437, "b": 8.322, "c": 11.09}, "sites": [["K", "4a", 0.0286, 0.1911, 0.1388], ["V", "4a", 0.034, 0.6545, 0.9382], ["S", "4a", 0.0343, 0.0509, 0.7892], ["O", "4a", 0.0103, 0.9897, 0.4935], ["O", "4a", 0.0124, 0.1484, 0.8964], ["O", "4a", 0.1138, 0.8869, 0.8105], ["O", "4a", 0.1639, 0.2895, 0.49], ["O", "4a", 0.2, 0.5576, 0.7852], ["O", "4a", 0.2111, 0.1268, 0.6984]], "relaxed_in": "r²SCAN", "starting_structure": "a calculated one from the Materials Project"}, "values": {"electron_mass_mₑ": 1.8, "electron_masses_by_direction_mₑ": {"along a": 0.61, "along c": "over 50", "along b": "over 50"}, "electron_density_of_states_mass_mₑ": 9.6, "effective_density_of_conduction_states_at_300_K_per_cm3": 7.5e+20, "conduction_bottom_at": "zone-boundary point k = (0, 0.5, 0.5)", "distance_to_the_next_conduction_band_eV": 0.0, "hole_mass_mₑ": 37, "hole_masses_by_direction_mₑ": {"along b": 23, "along c": 38, "along a": "over 50"}, "hole_density_of_states_mass_mₑ": 27, "effective_density_of_valence_states_at_300_K_per_cm3": 3.5e+21, "valence_top_at": "zone-boundary point k = (0.5, 0.5, 0)", "distance_to_the_next_valence_band_eV": 0.0}, "ground_state": {"method": "r²SCAN", "program": "dft", "energy_above_hull_meV_per_atom": 0, "magnetic_order": "none"}, "notes_on_the_results": {"notes": ["The conduction band comes within 0.02 eV of its bottom at Γ too.", "Electrons, whose edge lies at the zone-boundary point k = (0, 0.5, 0.5): 0.61 mₑ along a, 6100 along c and 9800 along b, with a harmonic mean of 1.82. Their band comes within 0.02 eV of that edge at Γ, where the gap counts as direct. Their density-of-states mass, with all bands and valleys, is 9.60 mₑ. Two bands meet at the edge.", "The valence band comes within 0.02 eV of its top at Γ too.", "Holes, whose edge lies at the zone-boundary point k = (0.5, 0.5, 0): 22.9 mₑ along b, 37.6 along c and 98 along a, with a harmonic mean of 37.3. Their band comes within 0.02 eV of that edge at Γ, where the gap counts as direct. Their density-of-states mass, with all bands and valleys, is 26.7 mₑ. Two bands meet at the edge."]}, "run_times": {"this_property": ["r²SCAN single point with band energies, 5 runs (36 atoms, 24 k-points): from 28 s (bands at 28 k-points) to 1.9 min (bands at 320 k-points) on 16 vCPUs (AMD EPYC), summing to 6.4 min.", "r²SCAN single point with band energies (36 atoms, 24 k-points, bands at 1 k-point): 30 s on 4 vCPUs (AMD EPYC).", "BoltzTraP2, band interpolation and Boltzmann transport (36 atoms, 12 bands, 368 irreducible k-points): 4 s on 4 vCPUs (AMD EPYC).", "Together these used 1.8 vCPU-hours."]}}